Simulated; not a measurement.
{"formula": "AuZnGa", "space_group": "F-43m", "property": "Bader charges", "method": {"name": "r²SCAN, with Bader's analysis of the density", "program": "our DFT code", "known_error": "In our tests on over 100 crystals, our DFT code's and VASP's mean charges of an element differed by 0.01 e in the median, and by about 0.3 e at most, in perchlorates, where our DFT code's match a calculation with all the electrons."}, "notes": ["A Bader charge is not an oxidation state: in a salt it's usually smaller, and in an alloy it also counts how the atoms share the space.", "Our own script averages the atoms' charges, and gives any maximum of the density on a bond between two like atoms of a non-metal or metalloid to those atoms.", "Electrons between the atoms, as in an electride, count as an atom's unless the density has a maximum there.", "The values leave out spin–orbit coupling."], "structure": {"cell": {"a": 6.039}, "sites": [["Au", "4a", 0, 0, 0], ["Zn", "4c", 0.25, 0.25, 0.25], ["Ga", "4d", 0.75, 0.75, 0.75]], "relaxed_in": "r²SCAN", "starting_structure": "a calculated one from the Open Quantum Materials Database"}, "values": {"mean_charges_e": {"Au": -1.09, "Zn": 0.52, "Ga": 0.57}, "mean_basin_volumes_Å3": {"Au": 24.5, "Zn": 14.4, "Ga": 16.1}}, "ground_state": {"method": "r²SCAN", "program": "our DFT code", "energy_above_hull_meV_per_atom": 0, "magnetic_order": "none"}, "run_times": {"this_property": ["Our DFT code, r²SCAN single point with Bader charges (3 atoms, 16×16×16 k-mesh): 13 s on 4 vCPUs (AMD EPYC)."]}}